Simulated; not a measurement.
{"formula": "V2WO6", "space_group": "P4_2/mnm", "property": "surface energy and band edges", "of": {"face": "(1 0 0)", "termination": "3 O, with V2W at 0.93 Å beneath it as cut"}, "method": {"name": "r²SCAN+U (U = 1 eV on V and 3 eV on W) on a slab, with HSE06 for the band edges that are marked so", "program": "dft", "known_error": "Magnets with a gap are untested, and on ten faces of other crystals ionisation energies were on average 0.8 eV too low in r²SCAN and 0.4 eV off in HSE06, and up to 1.7 and 1.1 too low. No slab in those tests had a U."}, "notes": ["The slab was started in the crystal's magnetic order, and no other was tried at the face.", "The band edges are the crystal's own, and leave out the face's states in the gap.", "The moments are sizes, for each element's outermost atoms, however deep those lie. Each is within a sphere whose radius is about 0.4 of its atom's shortest bond, so a change in that bond at the face changes the value by that alone.", "The cut breaks 9.6 V–O (1.98 Å) and 4.8 W–O (1.91 Å) bonds per nm², for the two new faces together.", "The slab is bare and stoichiometric. A learned potential (PET-OMat) chose its cut and starting positions, from which r²SCAN+U relaxed it, with its middle held. A reconstruction may have been missed.", "The values leave out spin–orbit coupling.", "The remaining notes are on the crystal's structure and ground state.", "In our tests on oxides, the gap in r²SCAN with a U missed measured ones by 0.5 eV on average, and was about as often too wide as too narrow.", "r²SCAN+U can choose the wrong magnetic order, or give one to a crystal that really has none."], "caution": "Some of these results are doubtful; see the notes after them.", "structure": {"cell": {"a": 4.627, "c": 8.962}, "sites": [["V", "4e", 0, 0, 0.3346], ["W", "2a", 0, 0, 0], ["O", "4f", 0.2924, 0.2924, 0], ["O", "8j", 0.3025, 0.3025, 0.3408]], "relaxed_in": "r²SCAN+U (U = 1 eV on V and 3 eV on W)", "starting_structure": "a measured one from the Crystallography Open Database", "slab": {"atoms": 90, "thickness_A": 23.1, "surface_cell": {"a": 4.63, "b": 8.96, "gamma": 90.0}}}, "values": {"surface_energy_J_per_m2": 1.25, "ionisation_energy_eV": 6.34, "electron_affinity_eV": 5.37, "ionisation_energy_hse06_eV": 7.31, "electron_affinity_hse06_eV": 5.11, "gap_at_face_eV": 0.69, "filled_surface_states_above_valence_top_eV": 0.29, "tensile_surface_stress_averaged_over_directions_N_per_m": 0.5, "outer_atoms_move_out_from_slab_middle_A": {"O": 0.08}, "moment_within_spheres_of_topmost_atoms_μB": {"V": 1.36}, "their_moment_within_spheres_in_the_crystal_μB": {"V": 1.51}}, "ground_state": {"method": "r²SCAN+U", "program": "dft", "energy_above_hull_meV_per_atom": 0, "magnetic_order": "antiferromagnetic"}, "notes_on_the_results": {"notes": ["In HSE06 the crystal and the slab may have their open shells in different states, so its band edges are less sure.", "In the slab's middle, the orbitals that have a U started from the crystal's own filling. Near its faces they went on from a thinner slab's, which had started from that too. The free atoms were slightly shaken. Some or all of the outer V ions ended in another filling than the crystal's. The outer ions' other fillings weren't searched, and one may lie lower."]}, "run_times": {"this_property": ["The learned potential PET-OMat, first guess at the structure, which DFT may not use (18 atoms): 9 s on 4 vCPUs (Intel Xeon).", "The learned potential PET-OMat, screening and relaxations of candidate slabs, 4 runs: from 64 s (at most 96 atoms, 1 face) to 4.7 min (at most 200 atoms, 3 faces) on 16 vCPUs (AMD EPYC), summing to 11 min.", "r²SCAN+U relaxation in a fixed cell, 8 runs (spin-polarised): from 3.4 min (18 atoms, 196 k-points, 5 steps) to 76 min (90 atoms, 15 k-points, cell with vacuum, 9 steps) on 16 vCPUs (AMD EPYC), summing to 3.9 h.", "r²SCAN+U relaxation in a fixed cell (108 atoms, 12 k-points, spin-polarised, cell with vacuum, 12 steps): 91 min on 32 vCPUs (AMD EPYC).", "r²SCAN+U single point, 3 runs (18 atoms, spin-polarised): from 34 s (196 k-points) to 1.8 min (220 k-points) on 4 vCPUs (AMD EPYC), summing to 3.6 min.", "r²SCAN+U single point, 7 runs (spin-polarised, cell with vacuum): from 75 s (36 atoms, 16 k-points) to 9.7 min (72 atoms, 20 k-points) on 16 vCPUs (AMD EPYC), summing to 28 min.", "r²SCAN+U single point, 2 runs (spin-polarised, cell with vacuum): 9.3 min (90 atoms, 28 k-points) and 14 min (108 atoms, 20 k-points) on 32 vCPUs (AMD EPYC).", "r²SCAN+U single point with band energies, 2 runs (spin-polarised, cell with vacuum): 26 min (90 atoms, 28 k-points, bands at 29 k-points) and 46 min (108 atoms, 20 k-points, bands at 20 k-points) on 32 vCPUs (Intel Xeon).", "r²SCAN+U single point with band energies, 2 runs (18 atoms, bands at 1 k-point, spin-polarised): 18 s (75 k-points) and 30 s (128 k-points) on 4 vCPUs (AMD EPYC).", "r²SCAN+U single point with band energies (54 atoms, 49 k-points, bands at 38 k-points, spin-polarised, cell with vacuum): 11 min on 16 vCPUs (AMD EPYC).", "HSE06 single point with band energies (18 atoms, 75 k-points, bands at 3 k-points, spin-polarised): 3.1 min on 16 vCPUs (AMD EPYC).", "HSE06 single point, with its SCF unconverged (72 atoms, 6 k-points, spin-polarised, cell with vacuum): 12 min on 16 vCPUs (AMD EPYC).", "HSE06 single point, unfinished (72 atoms, 6 k-points, spin-polarised, cell with vacuum): 20 h on 16 vCPUs (AMD EPYC).", "HSE06 single point, 2 runs (spin-polarised, cell with vacuum): 58 min (36 atoms, 16 k-points) and 72 min (54 atoms, 8 k-points) on 16 vCPUs (AMD EPYC).", "Together these used 535 vCPU-hours.", "These runs were for 3 cuts of its faces together."]}}